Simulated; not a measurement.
{"formula": "Sc4SnBiO", "space_group": "Cmcm", "property": "relaxed structure and formation energy", "method": {"name": "r²SCAN", "program": "our DFT code", "known_error": "On compounds other than oxides and halides in our tests, it missed measured formation enthalpies by 0.06 eV per atom and volumes by 1.6% on average. Its competing phases and elements may have used any of our builds. Put on one zero, their energies agreed within 0.13 meV per atom in nine of ten, but about one magnetic run in fifty ended in another state."}, "notes": ["A learned potential took the relaxation's first steps, and DFT finished it. No distortion of lower symmetry was looked for, except any that an order of spins or orbitals brings, so the crystal may be unstable against one.", "The values with spin–orbit coupling rest on a further run, with no atom moved and the spins started along c. All the others leave it out. In our tests on six compounds, our DFT code and VASP differed by 0.01 eV per atom on average in the coupling's effect on the formation energy.", "The hull is built from a list of measured and predicted phases of these elements, in the same method. Most of those were relaxed by a learned potential and then loosely by DFT, which in a few left the potential's cell as it was.", "In our tests the cohesive energies of 22 transition metals missed by 0.4 eV per atom on average, and a compound carries its elements' errors in proportion.", "Without spin–orbit coupling, which lowers free atoms of Tl, Pb, Bi and Po, the cohesive energy is too high.", "The states at the Fermi level are averaged over about 0.1 eV.", "A label such as Sc1 counts that element's sites, in the structure's order.", "Our list of phases has no other structure of this formula, so none was compared."], "caution": "Some of these results are doubtful; see the notes after them.", "values": {"formation_energy_eV_per_atom": -1.391, "energy_above_hull_meV_per_atom": 85, "cohesive_energy_eV_per_atom": 4.89, "band_gap_eV": 0.0, "states_at_fermi_level_per_eV_per_atom": 0.57, "unenhanced_sommerfeld_coefficient_mJ_per_K2_per_mol_of_atoms": 1.34, "density_g_per_cm3": 6.02, "volume_Å3_per_atom": 20.62, "magnetic_order": "ferromagnetic", "kind_of_order_is_decided_in_this_method": false, "net_moment_μB_per_formula_unit": 0.1, "formation_energy_with_spin_orbit_eV_per_atom": -1.378, "band_gap_with_spin_orbit_eV": 0.0, "states_at_fermi_level_with_spin_orbit_per_eV_per_atom": 0.58, "dimensions_of_bonding": 3, "is_polar": false, "nearest_neighbours_Å": {"Sc–O": 2.13, "Sc–Sn": 2.94, "Sc–Bi": 3.03}, "neighbours": {"Sc1": "1 O at 2.92 Å, 3 Sn (1 at 2.94 and 2 at 3.07 Å), 2 Bi at 3.06 Å and 4 Sc at 3.53 Å", "Sc2": "1 O at 2.55 Å, 3 Bi at 3.03 Å, 2 Sn at 3.04 Å and 4 Sc at 3.40 Å", "Sc3": "2 O at 2.13 Å (180° apart), 8 Sc (4 at 3.01, 2 at 3.40 and 2 at 3.53 Å), 2 Sn at 3.07 Å and 2 Bi at 3.12 Å", "Sn": "9 Sc (1 at 2.94, 2 at 3.04 and 6 at 3.07 Å)", "Bi": "9 Sc (3 at 3.03, 2 at 3.06 and 4 at 3.12 Å)", "O": "6 Sc (4 at 2.13, 1 at 2.55 and 1 at 2.92 Å) [OSc₆ octahedron, uneven bonds]"}, "lowest_mixture_of_other_formulas": [{"formula": "Sc5Bi3", "space_group": "Pnma", "share_of_atoms": 0.381, "formation_energy_eV_per_atom": -0.711, "structure_is_from": "the Materials Project"}, {"formula": "Sc5Sn3", "space_group": "P6_3/mcm", "share_of_atoms": 0.381, "formation_energy_eV_per_atom": -0.753, "structure_is_from": "the Materials Project"}, {"formula": "Sc2O3", "space_group": "Ia-3", "share_of_atoms": 0.238, "formation_energy_eV_per_atom": -3.857, "structure_is_from": "the Materials Project"}], "energy_above_that_mixture_meV_per_atom": 85}, "structure": {"cell": {"a": 6.024, "b": 15.925, "c": 6.018}, "sites": [["Sc", "4c", 0, 0.0734, 0.25], ["Sc", "4c", 0, 0.4166, 0.25], ["Sc", "8d", 0.25, 0.25, 0], ["Sn", "4c", 0, 0.8889, 0.25], ["Bi", "4c", 0, 0.6066, 0.25], ["O", "4c", 0, 0.2567, 0.25]], "relaxed_in": "r²SCAN", "before_relaxation": {"source": "a calculated one from the Alexandria database", "space_group": "Cmcm", "cell": {"a": 6.082, "b": 15.812, "c": 6.081}, "sites": [["Sc", "4c", 0, 0.0779, 0.25], ["Sc", "4c", 0, 0.4147, 0.25], ["Sc", "8d", 0.25, 0.25, 0], ["Sn", "4c", 0, 0.8903, 0.25], ["Bi", "4c", 0, 0.6055, 0.25], ["O", "4c", 0, 0.2529, 0.25]]}}, "notes_on_the_results": {"notes": ["The formation energy is relative to hcp Sc (ferromagnetic in r²SCAN, unlike the real metal; the moments lower that metal by about 40 meV per Sc atom), grey Sn, rhombohedral Bi and O₂ molecules.", "The magnetic order is undecided, since the lowest states are too close to rank with confidence. DFT often gives a metal weak moments that the real one lacks, so this one's may not be real."]}, "run_times": {"relaxation_and_ground_state": ["The learned potential PET-MAD, first guess at the structure, which DFT may not use (14 atoms): 9 s on 4 vCPUs (Intel Xeon).", "Our DFT code, r²SCAN single point, 2 runs (14 atoms): 10 s (120 k-points, light settings) and 19 s (36 k-points, spin-polarised) on 4 vCPUs (AMD EPYC).", "Our DFT code, r²SCAN single point, 10 runs: from 8 s (14 atoms, 120 k-points, spin-polarised, light settings) to 1.9 min (28 atoms, 72 k-points, spin-polarised, light settings) on 16 vCPUs, summing to 4.6 min.", "Our DFT code, r²SCAN relaxation (14 atoms, 144 k-points, spin-polarised, 7 steps): 26 s on 16 vCPUs (AMD EPYC).", "Our DFT code, r²SCAN single point with band energies (14 atoms, 288 k-points, bands at 166 k-points, spin-polarised): 38 s on 16 vCPUs (AMD EPYC).", "Our DFT code, r²SCAN single point with density of states (14 atoms, 75 k-points, 600-point k-mesh for the density of states, spin-polarised): 27 s on 16 vCPUs (AMD EPYC).", "Our DFT code, r²SCAN+SOC single point with density of states (14 atoms, 75 k-points, 600-point k-mesh for the density of states): 86 s on 16 vCPUs (AMD EPYC).", "Together these used 2.1 vCPU-hours."]}}